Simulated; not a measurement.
{"formula": "MgV2Ir3Sb3", "space_group": "Cc", "property": "orbital make-up of the electronic states", "method": {"name": "r²SCAN, with Löwdin's projections of the states", "program": "our DFT code", "known_error": "In our tests on 61 crystals, our DFT code and VASP agreed within 0.05 eV on a centre and 1 point on a share nine times in ten, but another choice of orbitals often changes a share by 10 to 60% of itself, and typically moves a centre by 0.1 eV, or by 0.3 for an early metal's d and 0.7 for a metal's p."}, "notes": ["Our DFT code projects the states on free atoms' orbitals, made orthogonal by Löwdin's method, and our own script averages over energy, so counts and shares are approximate.", "A shell's centre is the mean energy of the middle 80% of its filled states, over all its element's atoms, and its marks are the means around their 10% and 90% points. Its count includes its share of the bonds, so a formally empty shell has one too.", "Energies are from the valence-band top, and states are counted down to −12 eV, or −17 for V 3d, Sb 5s and Sb 5p. A shell may have gaps between its marks, so its centre is a mean and needn't be a level. Weight in a distant band can pull a mark far out, and the centre too.", "The shares of the highest filled and the lowest empty state are means over any states that are degenerate with them. Those within 0.3 eV can differ, since a flatter band nearby can outweigh that state.", "The rest of the states lies in shells that aren't named, such as most elements' outer s, or in no orbital, as between the atoms. Most metals' empty p shells aren't projected on, so their neighbours' counts and shares take in part of that weight.", "These states are calculated without spin–orbit coupling, which would split Ir 5d and Sb 5p."], "caution": "The crystal's structure or ground state is in some doubt; see the notes after the results.", "structure": {"cell": {"a": 7.468, "b": 12.908, "c": 7.493, "beta": 109.67}, "sites": [["Mg", "4a", 0, 0.0855, 0], ["V", "4a", 0.0018, 0.2513, 0.5078], ["V", "4a", 0.0069, 0.4163, 0.0078], ["Ir", "4a", 0.3616, 0.4039, 0.1126], ["Ir", "4a", 0.3722, 0.2391, 0.6403], ["Ir", "4a", 0.3982, 0.0836, 0.1393], ["Sb", "4a", 0.2443, 0.0768, 0.7599], ["Sb", "4a", 0.2499, 0.2449, 0.2626], ["Sb", "4a", 0.2649, 0.4192, 0.7463]], "relaxed_in": "r²SCAN", "starting_structure": "a calculated one from the Open Quantum Materials Database"}, "values": {"filled_shells": {"V 3d": {"electrons_per_atom": 3.8, "centre_eV": -1.82, "lower_mark_eV": -4.5, "upper_mark_eV": -0.4}, "Ir 5d": {"electrons_per_atom": 8.2, "centre_eV": -3.2, "lower_mark_eV": -5.1, "upper_mark_eV": -1.4}, "Sb 5s": {"electrons_per_atom": 1.6, "centre_eV": -10.26, "lower_mark_eV": -11.3, "upper_mark_eV": -5.4}, "Sb 5p": {"electrons_per_atom": 3.7, "centre_eV": -3.92, "lower_mark_eV": -6.1, "upper_mark_eV": -0.8}}, "shares_within_0.3_eV_of_the_valence_band_top_percent": {"V 3d": 43, "Ir 5d": 24, "Sb 5p": 21, "Sb 5s": 1, "the rest": 11}, "shares_within_0.3_eV_of_the_conduction_band_bottom_percent": {"V 3d": 85, "Ir 5d": 7, "Sb 5p": 3, "Sb 5s": 2, "the rest": 3}, "shares_of_the_highest_filled_state_percent": {"V 3d": 42, "Ir 5d": 27, "Sb 5p": 18, "Sb 5s": 2, "the rest": 12}, "shares_of_the_lowest_empty_state_percent": {"V 3d": 91, "Ir 5d": 3, "Sb 5s": 2, "Sb 5p": 1, "the rest": 3}}, "ground_state": {"method": "r²SCAN", "program": "our DFT code", "energy_above_hull_meV_per_atom": 0, "magnetic_order": "none"}, "notes_on_the_results": {"notes": ["The remaining notes are on the crystal's structure and ground state.", "The ground state's band edges weren't searched for again with spin–orbit coupling, so its gap with that may be too wide.", "In r²SCAN, a gap as narrow as this crystal's is often half the real one, or less."]}, "run_times": {"this_property": ["Our DFT code, r²SCAN single point with density of states (18 atoms, 100 k-points, 648-point k-mesh for the density of states): 4.5 min on 16 vCPUs (Intel Xeon)."]}}